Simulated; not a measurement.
{"formula": "NiPNO5", "space_group": "Pmn2_1", "property": "relaxed structure and formation energy", "method": {"name": "r²SCAN+U+rVV10 (U = 2.4 eV on Ni)", "program": "dft", "known_error": "On oxides and halides with a U in our tests, it missed measured formation enthalpies by 0.03 eV per atom and volumes by 2% on average. Its competing phases and elements may have used any of our builds. Put on one zero, their energies agreed within 0.13 meV per atom in nine of ten, but about one magnetic run in fifty ended in another state."}, "notes": ["A learned potential took the relaxation's first steps, and DFT finished it. No distortion of lower symmetry was looked for, except any that an order of spins or orbitals brings, so the crystal may be unstable against one.", "The hull is built from a list of measured and predicted phases of these elements, in the same method. Most of those were relaxed by a learned potential and then loosely by DFT, which in a few left the potential's cell as it was.", "The energies of the metals with a U, and of O₂, F₂ and Cl₂, each have a shift that is fitted to measured formation enthalpies.", "A label such as O1 counts that element's sites, in the structure's order.", "Its gap is called direct or indirect in the zone of the magnetic cell, which is twice as large as the crystal's primitive cell and folds its bands.", "In our tests on oxides of divalent Mn or Ni, the gap in r²SCAN with a U was mostly too narrow, by up to 1.8 eV.", "r²SCAN+U+rVV10 can choose the wrong magnetic order, or give one to a crystal that really has none."], "caution": "Some of these results are doubtful; see the notes after them.", "values": {"formation_energy_eV_per_atom": -1.278, "energy_above_hull_meV_per_atom": 230, "band_gap_eV": 1.52, "gap_is_direct": false, "least_direct_gap_eV": 1.62, "density_g_per_cm3": 2.76, "volume_Å3_per_atom": 13.82, "magnetic_order": "antiferromagnetic", "kind_of_order_is_decided_in_this_method": true, "net_moment_μB_per_formula_unit": 0.0, "dimensions_of_bonding": 2, "is_polar": true, "nearest_neighbours_Å": {"N–O": 1.11, "P–O": 1.52, "Ni–O": 1.93}, "neighbours": {"Ni": "4 O (2 at 1.93 and 2 at 1.96 Å) [NiO₄, with angles of 100, 104, 107 and 138°]", "P": "4 O (1 at 1.52, 2 at 1.53 and 1 at 1.59 Å)", "N": "2 O at 1.11 and 1.85 Å (113° apart)", "O1 and O4": "1 P at 1.52 to 1.53 Å and 1 Ni at 1.93 to 1.96 Å (P–O–Ni 124 to 133°)", "O2": "1 N at 1.11 Å", "O3": "1 P at 1.59 Å, 1 N at 1.85 Å and 1 Ni at 1.96 Å"}, "lowest_mixture_of_other_formulas": [{"formula": "Ni(NO3)2", "space_group": "Pa-3", "share_of_atoms": 0.338, "formation_energy_eV_per_atom": -0.583, "structure_is_from": "the Materials Project"}, {"formula": "NiP2O6", "space_group": "C2/c", "share_of_atoms": 0.338, "formation_energy_eV_per_atom": -2.188, "structure_is_from": "the Materials Project"}, {"formula": "Ni2P2O7", "space_group": "P2_1/c", "share_of_atoms": 0.275, "formation_energy_eV_per_atom": -2.082, "structure_is_from": "the Materials Project"}, {"formula": "N2", "share_of_atoms": 0.05}], "energy_above_that_mixture_meV_per_atom": 230}, "structure": {"cell": {"a": 6.095, "b": 6.977, "c": 5.201}, "sites": [["Ni", "2a", 0, 0.1544, 0], ["P", "2a", 0, 0.88, 0.4922], ["N", "2a", 0, 0.6972, 0.9879], ["O", "2a", 0, 0.0742, 0.3617], ["O", "2a", 0, 0.5656, 0.8687], ["O", "2a", 0, 0.9197, 0.794], ["O", "4b", 0.2042, 0.758, 0.4404]], "relaxed_in": "r²SCAN+U+rVV10 (U = 2.4 eV on Ni)", "before_relaxation": {"source": "a calculated one from the Alexandria database", "space_group": "Pmn2_1", "cell": {"a": 6.154, "b": 7.23, "c": 5.326}, "sites": [["Ni", "2a", 0, 0.1484, 0], ["P", "2a", 0, 0.8797, 0.487], ["N", "2a", 0, 0.7126, 0.9822], ["O", "2a", 0, 0.0673, 0.3556], ["O", "2a", 0, 0.5786, 0.8702], ["O", "2a", 0, 0.9216, 0.7857], ["O", "4b", 0.2052, 0.762, 0.4404]]}}, "notes_on_the_results": {"notes": ["Through its 4 O, Ni shares corners with 4 P. Through its 4 O, P shares corners with 4 Ni. That count leaves out N.", "The strongest bonds, judged by their lengths, form layers and separate NO groups, and the shortest contact between those is N–O at 1.85 Å.", "The formation energy is relative to Ni's fitted energy, black P (measured enthalpies usually start from red P or else from white P, which lies higher), N₂ molecules and O₂'s fitted energy.", "Another structure of this formula, one from the Materials Project in space group Pmn2_1 too but with its atoms arranged differently, lies 21 meV per atom above the crystal.", "Occupations of the d shells' natural orbitals, out of 1 for each spin, with U = 2.4 eV on Ni: Ni, majority 1.00 × 2, 0.99 × 3 and minority 1.00, 0.99 × 2, 0.14, 0.09.", "The electrons with a U may settle in several states, and this is the lowest that a search found in this cell."]}, "run_times": {"relaxation_and_ground_state": ["The learned potential PET-OMat, first guess at the structure, which DFT may not use (16 atoms): 11 s on 4 vCPUs (Intel Xeon).", "r²SCAN+U+rVV10 single point, 8 runs (16 atoms): from 23 s (48 k-points, light settings) to 73 s (48 k-points, spin-polarised) on 4 vCPUs, summing to 5.8 min.", "r²SCAN+U+rVV10 single point, 10 runs (32 atoms, spin-polarised, light settings): from 12 s to 27 s (both of those: 24 k-points) on 16 vCPUs (Intel Xeon), summing to 3.4 min.", "r²SCAN+U+rVV10 search for the lowest filling of the orbitals, 2 runs (spin-polarised, light settings): 2.8 min (32 atoms, 8 k-points) and 3.5 min (16 atoms, 12 k-points) on 4 vCPUs (Intel Xeon).", "r²SCAN+U+rVV10 relaxation, 5 runs (spin-polarised): from 41 s (16 atoms, 180 k-points, 2 steps) to 3.5 min (32 atoms, 96 k-points, 2 steps) on 16 vCPUs (Intel Xeon), summing to 8.5 min.", "r²SCAN+U+rVV10 single point with band energies, 2 runs (32 atoms, 96 k-points, spin-polarised): 2.1 min (bands at 44 k-points) and 3.4 min (bands at 76 k-points) on 16 vCPUs (Intel Xeon).", "Together these used 5.4 vCPU-hours."]}}